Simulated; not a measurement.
{"formula": "AgCuPuS3", "space_group": "P-1", "property": "magnetic ground state among collinear orders", "method": {"name": "r²SCAN", "program": "dft", "known_error": "On compounds of Ce, Yb and the actinides in our tests, it told rightly whether a magnet has a net moment or is an antiferromagnet in 29 of 41, and gave moments to 30 of 43 that have no magnetic order. Its competing phases and elements may have used any of our builds. Put on one zero, their energies agreed within 0.13 meV per atom in nine of ten, but about one magnetic run in fifty ended in another state."}, "notes": ["The moments are spins alone, and a site's is that within a sphere whose radius is about 0.4 of its atom's shortest bond.", "A label such as S1 counts that element's sites, in the structure's order.", "The values with spin–orbit coupling rest on a further run, with no atom moved and the spins started along c. All the others leave it out. A small change in an actinide's spin doesn't show that the coupling matters little.", "The polarisation is averaged over about 0.1 eV.", "The crystal's structure is within 0.1 Å of space group C2/m.", "A partly filled 5f shell has several states in r²SCAN, and a calculation can end in one that is up to 0.1 eV per atom above the lowest, with another gap and another ranking of the magnetic orders. An order of the 5f electrons can distort a crystal far more here than it really does: in our tests it strained a cubic one by 3.5%.", "The moments on plutonium are the spins alone, without the orbital moment, which opposes the spin and is usually as large or larger. The real moments on plutonium, and their order, may be quite different, or they may vanish. With five 5f electrons plutonium's real moment is about 1 μB at most, and with six it is zero, so a larger spin here doesn't mean a larger real moment.", "r²SCAN can give a metal moments that are too large, or that the real one lacks, and can choose the wrong order."], "caution": "Some of these results are doubtful; see the notes after them.", "values": {"magnetic_order": "ferromagnetic", "kind_of_order_is_decided_in_this_method": false, "net_moment_μB_per_formula_unit": 4.0, "magnetisation_T": 0.32, "site_moments_μB": {"Cu": -0.21, "Pu": 4.26, "S1": -0.09, "S3": -0.09, "S2": -0.17}, "spin_polarisation_at_fermi_level_percent": 86, "whole_band_gap_of_the_insulating_spin_eV": 1.58, "with_spin_orbit": {"sizes_of_spin_moments_μB": {"Cu": 0.19, "Pu": 4.05, "S": 0.1}, "net_spin_moment_μB_per_formula_unit": 3.86}, "without_it_on_the_same_k_points": {"sizes_of_spin_moments_μB": {"Cu": 0.21, "Pu": 4.27, "S": 0.11}, "net_spin_moment_μB_per_formula_unit": 4.0}}, "structure": {"cell": {"a": 3.971, "b": 7.99, "c": 10.114, "alpha": 71.11, "beta": 78.74, "gamma": 75.69}, "sites": [["Ag", "2i", 0.0566, 0.2893, 0.1001], ["Cu", "2i", 0.2478, 0.422, 0.5826], ["Pu", "2i", 0.262, 0.8087, 0.167], ["S", "2i", 0.1247, 0.4344, 0.8178], ["S", "2i", 0.1685, 0.7201, 0.4436], ["S", "2i", 0.3509, 0.9259, 0.8713]], "relaxed_in": "r²SCAN", "starting_structure": "a calculated one from the Alexandria database"}, "ground_state": {"method": "r²SCAN", "program": "dft", "energy_above_hull_meV_per_atom": 41}, "notes_on_the_results": {"notes": ["By their coarse meshes of k-points, the list's energies can be several meV off.", "The runs in the list of orders had another structure, spin state or filling of the orbitals than the ground state, so their energies don't measure the coupling of its spins.", "The crystal's relaxation began in space group P2_1/m with 12 atoms in the primitive cell, and didn't keep that symmetry.", "The magnetic order is undecided, since an order that lay near or below parallel spins in rougher runs has no final run on this structure. The values are for the lowest that has one.", "This is the lowest state found from 16 collinear starts. The list's distances and energies, per Pu, are from rougher runs with fewer k-points, on one structure from earlier in the search, far from the final one. With the two compared states relaxed and with the full k-points, the best other state lies 35 meV per Pu higher. The list leaves out further states, from +33 up.", "Parallel spins gain 131 meV per Pu by a distortion that changes the crystal's symmetry, to which an opposed order led. Much of that gain may come from another filling of the f orbitals, and not from the atoms' moves.", "Another order, which lay 0.3 meV per Pu above parallel spins in the rougher runs, has no final run on this state's structure. So their lead may be smaller.", "It is a half-metal, with its gap in the minority spin. The polarisation's average reaches an edge of that gap, so the polarisation isn't a half-metal's 100% in the other spin, and the crystal may only be near one. r²SCAN puts the filled 5f levels of plutonium too high and the empty ones too low, which can close a gap, and then makes its magnetic order and spin polarisation unreliable."]}}